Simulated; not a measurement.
{"material": "amorphous SiO₂/largely crystalline HfO₂ with an oxide layer of 50% Tb and 50% W", "family": "dipole layers between amorphous silica and largely crystalline hafnia", "design": {"dopant": "W", "codopant": "Tb", "share": 50}, "added_cations_1e14_per_cm2": {"Tb": 3.63, "W": 3.63}, "method": "Learned potentials made this structure. NEP89 quenched the two films, and PET-MAD relaxed them, and then, with every mass set to 25 u, melted the middle of the stack at 5000 K, held it at 3200 K for 4.5 ps, cooled it to 1400 K in 9 ps and then to 100 K, and relaxed it. r²SCAN in our DFT code at 500 eV (PAW, Γ point, dipole correction) then relaxed it for up to 12 steps, towards 0.12 eV/Å. Atoms tagged 0 stayed where the potentials put them, and those tagged 2 moved as one body. The undoped stacks' and crystalline oxides' values were calculated beforehand in our DFT code, with the same PAW files. A threshold shift is the vacuum step of a blank, which is the same stack with a layer of HfO₂, less this stack's. The learned potential is poor for open 4f shells, so it melted Y in place of Tb, and only the DFT relaxation tells the two apart. There Tb is trivalent, with its 4f electrons held in the core, so their levels are left out of the gap.", "check_against_measurements": "This method missed its check: for six elements, differences between mean shifts were 0.32 V off, where 0.25 was allowed and predicting no change gives 0.44. That supports a large change's direction, and not its size. The other quantities are unchecked. No measured shift was compared for Tb. No measured shift was compared for W.", "limits": "There is no silicon channel, gate metal or fixed charge, and the layer was put at the interface by hand. The potentials have no explicit long-range electrostatics. PET-MAD's energies favour large dipoles more than r²SCAN's do, so it probably exaggerates differences between layers. The slab's free faces can set its gap. The melt's height is fixed by an assumed volume for each oxide, which the added thickness mostly repeats.", "note": "This is one small glass. Its step scatters from glass to glass by 0.6 to 1.2 V, depending on the layer, so only the mean of many is a prediction. A state's shares are as our DFT code divides it among the atoms, and another division would give other shares.", "caution": "Some of these results are doubtful; see the notes after them.", "zero_of_the_shifts": "The blank only adds HfO₂ to HfO₂, which should shift nothing, yet its vacuum step lies 0.26 ± 0.05 V from that of the stack with no layer, for an unknown cause. So the zero of these shifts is unsure by about that much, and those from the blank were mostly more negative than the measured ones. This layer's mean shift is negative from the blank and positive from the stack with no layer, so the calculation doesn't show which way it moves a threshold.", "threshold_shift_of_all_cells_V": {"mean": -0.208, "standard_error": 0.063, "cells": 125, "mean_from_the_stack_with_no_layer": 0.048}, "r2SCAN": {"vacuum_step_hafnia_less_silica_eV": 0.186, "slab_gap_eV": 2.44, "highest_filled_state_shares": {"Si": 0.0, "O": 0.94, "Hf": 0.01, "W": 0.0, "Tb": 0.05}, "lowest_empty_state_shares": {"Si": 0.02, "O": 0.39, "Hf": 0.01, "W": 0.58, "Tb": 0.0}, "threshold_shift_V": -1.559, "largest_force_left_eV_per_angstrom": 0.137, "dopants": {"Tb": {"effective_coordination_number": 4.06, "oxygen_bond_angstrom": 2.213, "share_of_its_oxygens_on_Si": 0.24, "share_of_its_oxygens_on_Hf": 0.53}, "W": {"effective_coordination_number": 4.39, "oxygen_bond_angstrom": 1.835, "share_of_its_oxygens_on_Si": 0.22, "share_of_its_oxygens_on_Hf": 0.5}}, "Si_O_Si_bridges": 44, "oxygens_on_one_Si": 8, "O_O_bonds": 0}, "structure_from_the_learned_potentials": {"cell_angstrom": [10.5, 10.5, 30.0], "elements": "Si Si Si O Si O Si O O O O Si Si Si Si O O Si O Si Si O O Si O Si O O Si O O Si O Si O Si Si O Si Si Si O O O O O O O O Si O O O O Si O O O O O O O O O O O O O O O O O O Hf Hf O O O O O O O O O Hf O O O O O O O O Hf O O O Hf O Hf O O Hf O Hf Hf Hf O O O Hf O O Hf Hf O O Hf O O Hf Hf O O O Hf Hf O O Hf Hf O Hf O O O O Hf Hf O O Hf O O O O W Tb O W O O Tb W O Tb O O O O O O O Tb O O O W O O", "tags": "10111100011101110101110110100110100001000111000001010100100100000101011121111211211122212221211122121122112222222211222211212111121121211212122111111111111111111111111111", "positions_angstrom": [[3.386, 6.754, 11.356], [4.583, 10.281, 6.17], [6.212, 7.672, 11.051], [1.655, 9.705, 15.032], [7.638, 0.178, 10.878], [8.204, 4.333, 10.142], [7.96, 3.932, 8.555], [3.571, 0.845, 5.412], [2.392, 4.998, 7.674], [2.79, 2.493, 12.539], [5.898, 7.061, 9.607], [8.362, 5.656, 11.157], [2.43, 1.911, 5.929], [3.28, 0.912, 12.476], [5.232, 2.098, 10.546], [4.506, 0.899, 11.395], [4.439, 0.126, 7.773], [3.264, 3.787, 11.596], [9.932, 1.533, 7.428], [9.202, 4.304, 13.786], [9.505, 1.455, 12.777], [4.726, 7.642, 11.72], [4.771, 2.489, 8.95], [1.259, 8.962, 11.615], [4.875, 3.481, 11.302], [3.667, 1.329, 8.574], [3.167, 6.526, 9.757], [2.744, 3.464, 5.5], [8.448, 7.494, 6.726], [6.928, 9.181, 10.904], [2.655, 0.866, 9.719], [3.612, 7.319, 6.457], [3.321, 5.327, 12.157], [7.721, 10.218, 5.988], [0.664, 5.128, 5.808], [2.115, 6.365, 8.505], [6.062, 6.389, 8.195], [10.487, 1.835, 11.59], [2.249, 4.91, 6.049], [8.604, 1.15, 8.282], [9.87, 1.815, 5.824], [2.27, 3.745, 10.338], [0.49, 8.785, 10.146], [9.081, 6.906, 10.424], [9.361, 3.34, 5.487], [0.924, 1.578, 5.359], [7.606, 2.42, 8.097], [9.434, 7.773, 8.004], [8.337, 8.736, 5.686], [10.159, 7.534, 9.43], [4.711, 6.505, 7.335], [6.706, 1.458, 10.491], [7.852, 10.403, 7.601], [8.318, 0.426, 12.302], [9.651, 4.77, 6.23], [9.295, 4.494, 7.803], [0.664, 6.316, 9.134], [6.132, 10.405, 5.643], [3.072, 6.178, 5.4], [9.225, 5.112, 12.383], [4.128, 8.732, 5.87], [7.008, 7.414, 7.42], [8.808, 6.131, 5.896], [6.715, 4.896, 8.185], [2.352, 7.602, 7.466], [5.36, 1.723, 17.164], [8.712, 0.802, 5.245], [2.166, 7.668, 11.881], [2.51, 1.845, 7.556], [8.872, 0.547, 9.757], [7.068, 6.465, 11.754], [0.325, 4.402, 14.287], [8.65, 1.704, 24.682], [3.118, 6.958, 20.598], [8.531, 0.052, 20.576], [5.646, 4.826, 17.321], [6.325, 0.241, 15.182], [8.619, 3.454, 22.727], [3.951, 9.829, 16.51], [0.459, 1.431, 17.264], [0.965, 8.69, 24.755], [4.503, 8.608, 21.08], [7.211, 1.727, 20.965], [1.953, 1.749, 20.859], [4.774, 5.192, 23.212], [8.653, 8.696, 24.691], [8.617, 10.443, 22.735], [1.895, 3.578, 18.834], [5.894, 3.445, 22.915], [3.404, 1.696, 24.694], [8.622, 6.954, 22.726], [4.531, 1.668, 21.044], [0.649, 6.948, 22.926], [3.063, 3.426, 20.649], [4.495, 3.384, 19.201], [9.778, 5.213, 21.066], [3.405, 8.687, 24.682], [7.363, 6.945, 24.308], [10.386, 5.249, 17.1], [10.03, 5.2, 23.213], [1.95, 5.14, 20.909], [7.261, 5.158, 20.875], [7.358, 3.45, 24.308], [3.37, 6.926, 22.734], [8.378, 6.924, 20.624], [3.279, 10.481, 20.596], [10.03, 8.695, 23.225], [3.364, 10.449, 22.737], [3.365, 3.436, 22.728], [3.403, 5.183, 24.688], [10.03, 1.698, 23.22], [0.963, 1.698, 24.75], [0.96, 5.198, 24.746], [7.361, 10.447, 24.316], [1.895, 0.175, 16.933], [9.715, 6.878, 19.121], [0.642, 3.448, 22.929], [2.114, 10.443, 24.325], [6.214, 8.693, 24.739], [0.643, 10.445, 22.942], [8.392, 3.425, 20.647], [5.801, 5.152, 19.349], [6.209, 5.196, 24.737], [7.177, 8.844, 20.474], [8.65, 5.204, 24.678], [0.539, 5.179, 19.394], [5.909, 1.698, 19.371], [2.098, 10.302, 12.058], [4.516, 7.117, 19.025], [2.113, 6.939, 24.318], [0.499, 8.501, 19.273], [2.016, 8.81, 20.603], [4.773, 1.697, 23.218], [9.658, 8.642, 21.079], [6.211, 1.702, 24.741], [9.761, 1.747, 21.048], [7.546, 0.565, 18.823], [4.781, 8.691, 23.215], [0.583, 1.79, 19.253], [5.889, 10.446, 22.931], [2.414, 0.523, 18.821], [2.114, 3.444, 24.316], [5.895, 6.942, 22.917], [4.489, 5.272, 20.987], [9.229, 9.222, 15.613], [1.002, 9.002, 17.471], [0.765, 5.604, 15.596], [7.965, 0.338, 16.689], [10.122, 10.421, 19.322], [0.059, 9.292, 14.465], [10.207, 0.554, 13.964], [7.063, 3.466, 19.036], [3.769, 3.633, 17.152], [4.672, 0.692, 15.695], [4.959, 10.274, 19.318], [1.021, 2.178, 9.811], [6.402, 8.943, 17.652], [8.86, 2.761, 13.468], [0.005, 8.767, 12.681], [3.943, 0.55, 13.912], [2.436, 5.242, 15.988], [3.122, 1.853, 16.021], [8.21, 2.316, 16.352], [7.921, 4.183, 16.934], [1.771, 6.79, 19.052], [0.505, 7.258, 14.947], [6.95, 6.853, 19.115], [5.798, 8.508, 19.213], [9.775, 3.475, 19.112], [8.402, 4.994, 14.957]]}, "structure_after_r2SCAN": {"cell_angstrom": [10.5, 10.5, 30.0], "elements": "Si Si Si O Si O Si O O O O Si Si Si Si O O Si O Si Si O O Si O Si O O Si O O Si O Si O Si Si O Si Si Si O O O O O O O O Si O O O O Si O O O O O O O O O O O O O O O O O O Hf Hf O O O O O O O O O Hf O O O O O O O O Hf O O O Hf O Hf O O Hf O Hf Hf Hf O O O Hf O O Hf Hf O O Hf O O Hf Hf O O O Hf Hf O O Hf Hf O Hf O O O O Hf Hf O O Hf O O O O W Tb O W O O Tb W O Tb O O O O O O O Tb O O O W O O", "tags": "10111100011101110101110110100110100001000111000001010100100100000101011121111211211122212221211122121122112222222211222211212111121121211212122111111111111111111111111111", "positions_angstrom": [[3.349, 6.804, 11.361], [4.583, 10.281, 6.17], [6.188, 7.69, 11.044], [1.422, 9.748, 15.135], [7.606, 0.197, 10.882], [8.186, 4.342, 10.142], [7.96, 3.932, 8.555], [3.571, 0.845, 5.412], [2.392, 4.998, 7.674], [2.706, 2.532, 12.446], [5.895, 7.058, 9.605], [8.333, 5.661, 11.163], [2.43, 1.911, 5.929], [3.222, 0.956, 12.52], [5.194, 2.101, 10.568], [4.49, 0.932, 11.478], [4.439, 0.126, 7.773], [3.245, 3.841, 11.562], [9.932, 1.533, 7.428], [9.216, 4.3, 13.808], [9.389, 1.508, 12.849], [4.701, 7.68, 11.7], [4.771, 2.489, 8.95], [1.198, 8.998, 11.652], [4.851, 3.505, 11.293], [3.667, 1.329, 8.574], [3.148, 6.565, 9.761], [2.744, 3.464, 5.5], [8.448, 7.494, 6.726], [6.915, 9.19, 10.884], [2.686, 0.863, 9.734], [3.612, 7.319, 6.457], [3.305, 5.369, 12.145], [7.721, 10.218, 5.988], [0.664, 5.128, 5.808], [2.115, 6.365, 8.505], [6.062, 6.389, 8.195], [10.341, 1.966, 11.664], [2.249, 4.91, 6.049], [8.604, 1.15, 8.282], [9.87, 1.815, 5.824], [2.275, 3.813, 10.287], [0.462, 8.795, 10.157], [9.079, 6.891, 10.426], [9.361, 3.34, 5.487], [0.924, 1.578, 5.359], [7.606, 2.42, 8.097], [9.434, 7.773, 8.004], [8.337, 8.736, 5.686], [10.152, 7.539, 9.438], [4.711, 6.505, 7.335], [6.665, 1.457, 10.469], [7.852, 10.403, 7.601], [8.224, 0.475, 12.322], [9.651, 4.77, 6.23], [9.295, 4.494, 7.803], [0.658, 6.325, 9.124], [6.132, 10.405, 5.643], [3.072, 6.178, 5.4], [9.153, 5.109, 12.409], [4.128, 8.732, 5.87], [7.008, 7.414, 7.42], [8.808, 6.131, 5.896], [6.715, 4.896, 8.185], [2.352, 7.602, 7.466], [4.879, 2.003, 17.289], [8.712, 0.802, 5.245], [2.129, 7.713, 11.898], [2.51, 1.845, 7.556], [8.849, 0.554, 9.767], [7.044, 6.485, 11.75], [0.312, 4.372, 14.279], [8.211, 1.946, 24.742], [2.703, 7.203, 20.668], [8.096, 0.279, 20.633], [5.289, 5.051, 17.376], [6.074, 0.42, 15.556], [8.181, 3.697, 22.788], [3.602, 10.018, 16.671], [-0.084, 1.554, 17.279], [0.526, 8.932, 24.816], [4.063, 8.85, 21.148], [6.791, 1.949, 21.016], [1.521, 1.968, 20.917], [4.335, 5.434, 23.272], [8.214, 8.938, 24.752], [8.178, 10.685, 22.796], [1.46, 3.773, 18.893], [5.455, 3.687, 22.976], [2.965, 1.938, 24.754], [8.184, 7.196, 22.787], [4.101, 1.915, 21.088], [0.211, 7.19, 22.987], [2.645, 3.655, 20.712], [4.083, 3.641, 19.268], [9.35, 5.442, 21.114], [2.966, 8.929, 24.742], [6.925, 7.187, 24.369], [10.003, 5.437, 17.229], [9.591, 5.442, 23.274], [1.528, 5.364, 20.963], [6.831, 5.371, 20.946], [6.919, 3.692, 24.368], [2.932, 7.168, 22.794], [7.96, 7.153, 20.691], [2.853, 10.722, 20.654], [9.591, 8.937, 23.285], [2.925, 10.691, 22.798], [2.926, 3.678, 22.789], [2.964, 5.425, 24.748], [9.592, 1.94, 23.281], [0.524, 1.94, 24.811], [0.522, 5.44, 24.806], [6.922, 10.689, 24.376], [1.487, 0.403, 16.967], [9.286, 7.112, 19.178], [0.203, 3.69, 22.99], [1.676, 10.685, 24.386], [5.776, 8.935, 24.8], [0.204, 10.687, 23.002], [7.973, 3.656, 20.711], [5.389, 5.387, 19.424], [5.77, 5.438, 24.798], [6.757, 9.086, 20.531], [8.212, 5.446, 24.739], [0.129, 5.413, 19.454], [5.498, 1.937, 19.413], [2.034, 10.36, 12.052], [4.096, 7.355, 19.087], [1.674, 7.182, 24.379], [0.074, 8.728, 19.332], [1.592, 9.069, 20.644], [4.334, 1.939, 23.278], [9.237, 8.88, 21.129], [5.772, 1.945, 24.801], [9.351, 1.982, 21.086], [7.142, 0.804, 18.847], [4.342, 8.933, 23.276], [0.156, 2.017, 19.32], [5.45, 10.688, 22.992], [1.978, 0.783, 18.844], [1.675, 3.686, 24.377], [5.457, 7.184, 22.978], [4.06, 5.514, 21.047], [8.928, 9.384, 15.513], [0.551, 9.247, 17.521], [0.296, 5.669, 15.643], [8.043, 0.67, 16.849], [9.663, 10.649, 19.347], [-0.14, 9.305, 14.502], [10.127, 0.631, 13.994], [6.66, 3.695, 19.094], [3.397, 3.82, 17.188], [4.379, 0.846, 15.852], [4.542, 10.504, 19.383], [1.028, 2.17, 9.956], [5.997, 9.097, 17.716], [8.698, 2.8, 13.555], [-0.075, 8.84, 12.678], [3.795, 0.652, 13.994], [1.96, 5.388, 16.109], [2.728, 1.975, 16.032], [7.731, 2.639, 16.358], [7.604, 4.479, 17.079], [1.346, 7.034, 19.134], [0.155, 7.336, 14.951], [6.534, 7.072, 19.211], [5.376, 8.747, 19.268], [9.333, 3.698, 19.141], [8.64, 5.146, 15.051]]}, "notes_on_the_results": {"known_limit": "Where our DFT code holds a lanthanide's 4f shell in the core, it uses pslibrary's PAW files with an added f projector. That projector was set by agreement with VASP, so a repeat in VASP isn't wholly independent. "}, "run_times": ["melt and quench of 2 cells with the learned potential PET-MAD, 64 runs (170 atoms): 2,822 to 5,839 s each on 4 vCPUs (AMD EPYC, Intel Xeon).", "r²SCAN relaxation in our DFT code, 128 runs (170 atoms): 163 to 1,241 s each on 16 vCPUs (AMD EPYC, Intel Xeon).", "HSE06 single point in our DFT code, 3 runs (170 atoms): 606 to 1,069 s each on 16 vCPUs (AMD EPYC, Intel Xeon)."]}